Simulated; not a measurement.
{"formula": "Ni2IrPt", "space_group": "R-3m", "property": "Bader charges", "method": {"name": "r²SCAN, with Bader's analysis of the density", "program": "our DFT code", "known_error": "In our tests on over 100 crystals, our DFT code's and VASP's mean charges of an element differed by 0.01 e in the median, and by about 0.3 e at most, in perchlorates, where our DFT code's match a calculation with all the electrons."}, "notes": ["A Bader charge is not an oxidation state: in a salt it's usually smaller, and in an alloy it also counts how the atoms share the space.", "Our own script averages the atoms' charges, and gives any maximum of the density on a bond between two like atoms of a non-metal or metalloid to those atoms.", "Electrons between the atoms, as in an electride, count as an atom's unless the density has a maximum there.", "The values leave out spin–orbit coupling.", "The remaining notes are on the crystal's structure and ground state.", "r²SCAN can give a metal moments that are too large, or that the real one lacks, and can choose the wrong order."], "values": {"mean_charges_e": {"Ni": 0.33, "Ir": -0.31, "Pt": -0.36}, "mean_basin_volumes_Å3": {"Ni": 10.4, "Ir": 15.3, "Pt": 15.9}}, "structure": {"cell": {"a": 2.679, "c": 25.097}, "sites": [["Ni", "6c", 0, 0, 0.2516], ["Ir", "3a", 0, 0, 0], ["Pt", "3b", 0, 0, 0.5]], "relaxed_in": "r²SCAN", "starting_structure": "a calculated one from the Alexandria database"}, "ground_state": {"method": "r²SCAN", "program": "our DFT code", "energy_above_hull_meV_per_atom": 40, "magnetic_order": "antiferromagnetic"}, "run_times": {"this_property": ["Our DFT code, r²SCAN single point with Bader charges (8 atoms, 2,700 k-points, spin-polarised): 69 s on 16 vCPUs (AMD EPYC)."]}}